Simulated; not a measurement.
{"material": "LiRuIn2", "structure_type": "space group Fm-3m", "space_group": "Fm-3m (225)", "method": "Plane-wave PAW DFT, on a perfect, fully ordered crystal. r²SCAN, PBEsol and RPBE each relaxed it at 0 K within its space group, and searched its primitive cell for a lower electronic or magnetic state. Each keeps its own lattice. The main method is r²SCAN, whose lattice and moments any further method takes, with no such search. Spin–orbit coupling is left out unless it's named. Each film or square line is a flawless single crystal at 295 K, with the bulk's bands, and with walls that are assumed to scatter every electron diffusely. Grain boundaries, liners, surface states and confinement are left out, so the narrowest widths only show that model's limit. It's solved in the relaxation-time approximation, in which each state takes the transport time of the nearest patch of the Fermi surface in the bulk's full Boltzmann solution for scattering by phonons. A mean is over 192 evenly spread orientations, as for long grains in series.", "lab_check": "This model passed its lab check on elemental metals' films. With diffuse faces the main method differed from 16 measured rises in resistivity of thin single-crystal films, of 6 elemental metals and nearly all from one laboratory, by 39% on average (12 too low), where our limit for passing is 50%, and gave about half of the one magnet's. It differed from 12 less certain values by a factor of 1.5 on average. An earlier study of this model missed a stricter limit on more films. Lines are unchecked. No compound has a firm check.", "conventional_cell_by_method": {"r²SCAN": {"a_A": 6.4656}, "PBEsol": {"a_A": 6.4265}, "RPBE": {"a_A": 6.5845}}, "primitive_cell_in_r²SCAN": {"vectors_A": [[0.0, 3.2328, 3.2328], [3.2328, 0.0, 3.2328], [3.2328, 3.2328, 0.0]], "fractional_sites": [["Li", 0.0, 0.0, 0.0], ["Ru", 0.5, 0.5, 0.5], ["In", 0.25, 0.25, 0.25], ["In", 0.75, 0.75, 0.75]]}, "largest_difference_from_a_fuller_solution_on_the_Cartesian_axes_at_5_to_20_nm_percent": {"r²SCAN": 0.2, "PBEsol": 0.2, "RPBE": 0.2, "r²SCAN with spin–orbit coupling": 0.2}, "widths_nm": [2, 3, 4, 5, 7, 10, 15, 20, 30, 50], "mean_resistivity_uohm_cm": {"r²SCAN": {"bulk": 11.2, "film": [32.8, 26.3, 22.8, 20.7, 18.1, 16.0, 14.4, 13.5, 12.7, 12.1], "line": [58.9, 43.2, 35.3, 30.5, 24.9, 20.7, 17.4, 15.8, 14.2, 12.9]}, "PBEsol": {"bulk": 10.1, "film": [31.2, 24.9, 21.5, 19.4, 16.9, 14.9, 13.3, 12.4, 11.6, 11.0], "line": [57.2, 41.8, 33.9, 29.2, 23.7, 19.5, 16.3, 14.7, 13.1, 11.8]}, "RPBE": {"bulk": 11.9, "film": [34.4, 27.7, 24.0, 21.8, 19.0, 16.9, 15.2, 14.3, 13.5, 12.8], "line": [61.6, 45.3, 37.0, 32.0, 26.2, 21.8, 18.4, 16.6, 15.0, 13.7]}, "r²SCAN with spin–orbit coupling": {"bulk": 11.8, "film": [33.7, 27.1, 23.6, 21.3, 18.7, 16.6, 14.9, 14.1, 13.3, 12.6], "line": [60.2, 44.3, 36.2, 31.3, 25.7, 21.4, 18.0, 16.4, 14.7, 13.5]}}, "least_and_most_of_the_orientations_tried_in_r²SCAN_uohm_cm": {"film": {"5 nm": [18.7, 22.2], "10 nm": [14.9, 16.9], "20 nm": [13.0, 14.0]}, "line": {"5 nm": [28.3, 33.6], "10 nm": [19.6, 22.3], "20 nm": [15.3, 16.6]}}, "by_top_face_in_r²SCAN_uohm_cm": {"(001), with the current along [110]": {"film": {"5 nm": 22.2, "10 nm": 16.9, "20 nm": 14.0}, "line": {"5 nm": 29.9, "10 nm": 20.5, "20 nm": 15.7}}, "(001), with the current at right angles to [110]": {"film": {"5 nm": 22.2, "10 nm": 16.9, "20 nm": 14.0}, "line": {"5 nm": 29.8, "10 nm": 20.5, "20 nm": 15.7}}, "(110), with the current along [1-10]": {"film": {"5 nm": 18.7, "10 nm": 14.9, "20 nm": 13.0}, "line": {"5 nm": 29.9, "10 nm": 20.5, "20 nm": 15.7}}, "(110), with the current at right angles to [1-10]": {"film": {"5 nm": 21.6, "10 nm": 16.5, "20 nm": 13.8}, "line": {"5 nm": 33.6, "10 nm": 22.3, "20 nm": 16.6}}, "(111), with the current along [10-1]": {"film": {"5 nm": 19.9, "10 nm": 15.7, "20 nm": 13.4}, "line": {"5 nm": 29.9, "10 nm": 20.5, "20 nm": 15.7}}, "(111), with the current at right angles to [10-1]": {"film": {"5 nm": 19.9, "10 nm": 15.7, "20 nm": 13.4}, "line": {"5 nm": 30.2, "10 nm": 20.5, "20 nm": 15.7}}}, "mean_resistivity_of_a_10_nm_line": {"range_across_methods_as_percent_of_their_mean": 11.0, "over_copper's_in_the_same_functional": {"r²SCAN": 2.55, "PBEsol": 2.44, "RPBE": 2.51, "r²SCAN with spin–orbit coupling": 2.63}}, "mean_resistivity_of_a_5_nm_line": {"range_across_methods_as_percent_of_their_mean": 9.1, "over_copper's_in_the_same_functional": {"r²SCAN": 2.1, "PBEsol": 2.03, "RPBE": 2.07, "r²SCAN with spin–orbit coupling": 2.16}}, "run_times": ["r²SCAN relaxation of the crystal, with a search for lower electronic states, in the DFT code (4 atoms): 33 s on 32 vCPUs (AMD EPYC 9755).", "PBEsol relaxation of the crystal, with a search for lower electronic states, in the DFT code (4 atoms): 17 s on 32 vCPUs (AMD EPYC).", "RPBE relaxation of the crystal, with a search for lower electronic states, in the DFT code (4 atoms): 37 s on 32 vCPUs (AMD EPYC 9755).", "r²SCAN phonons and phonon-limited resistivity, in the DFT code (4 atoms): 234 s on 32 vCPUs (AMD EPYC).", "PBEsol phonons and phonon-limited resistivity, in the DFT code (4 atoms): 46 s on one H100.", "RPBE phonons and phonon-limited resistivity, in the DFT code (4 atoms): 177 s on 32 vCPUs (AMD EPYC).", "r²SCAN with spin–orbit coupling phonons and phonon-limited resistivity, in the DFT code (4 atoms): 82 s on one H100."]}